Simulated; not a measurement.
{"series": "A molecule parts over two of the surface's atoms (the proton's relay: none; the surface: aminated monoclinic HfO₂(001), with 3.8 bridging NH₂ and 3.8 bridging OH per nm²; the atoms to which its halves are drawn: Hf and O)", "what_changes": "the etchant", "about": "These values are gathered from the members' own records, and the series may have further members that aren't given here. A pair of members is compared in the methods that have both. The methods disagree on it if two put it in opposite orders, each by more than any stated margin, and it's otherwise too close to tell if one is within that margin. Signs are counted likewise. A percentage is null where the mean size is within the margin. Agreement between methods doesn't show that they're right.", "quantities": [{"quantity": "the largest rise on the whole way from the reactants to the products, any desorption included, in eV", "methods_and_checks": ["Plane-wave PAW DFT on slabs in the DFT code, with no zero-point terms. A learned potential proposed the structures, r²SCAN+rVV10 converged them, and any other method is a single point on those. This sort of step hasn't been checked against measurements. Where 17 saddles from the same search were set against experiments, mostly for small molecules on silicon and metals, r²SCAN+rVV10's energy from the gas was off by 0.38 eV on average (70% of their mean size), and too low in 16. RPBE has no dispersion term, so can put a state that dispersion binds, as it does a large adsorbed molecule, far too high. The methods' agreement is therefore also counted without it."], "members": [{"member": "HBr", "note": "No saddle was found.", "r²SCAN+rVV10": 0.0}, {"member": "HCl", "note": "No saddle was found.", "r²SCAN+rVV10": 0.0}, {"member": "HF", "note": "No saddle was found.", "r²SCAN+rVV10": 0.0}]}, {"quantity": "the reaction energy, in eV", "methods_and_checks": ["Plane-wave PAW DFT on slabs in the DFT code, with no zero-point terms. A learned potential proposed the structures, r²SCAN+rVV10 converged them, and any other method is a single point on those. This sort of step hasn't been checked against measurements. Where 17 saddles from the same search were set against experiments, mostly for small molecules on silicon and metals, r²SCAN+rVV10's energy from the gas was off by 0.38 eV on average (70% of their mean size), and too low in 16. RPBE has no dispersion term, so can put a state that dispersion binds, as it does a large adsorbed molecule, far too high. The methods' agreement is therefore also counted without it."], "members": [{"member": "HBr", "note": "Its path ends as Br (on 1 Hf) + H (on 1 O).", "r²SCAN+rVV10": -1.53, "HSE06-D3(BJ)": -1.64, "rev-vdW-DF2": -1.25, "RPBE": -0.57, "ωB97M-V": -1.58}, {"member": "HCl", "note": "Its path ends as Cl (on 1 Hf) + H (on 1 O).", "r²SCAN+rVV10": -1.46, "HSE06-D3(BJ)": -1.51, "rev-vdW-DF2": -1.2, "RPBE": -0.55, "ωB97M-V": -1.5}, {"member": "HF", "note": "Its path ends as F (on 1 Hf) + H (on 1 O). It's to the lowest product found, which is at another bond or site than the path. The path's own is -1.34 eV in r²SCAN+rVV10.", "r²SCAN+rVV10": -1.52, "HSE06-D3(BJ)": -1.39, "rev-vdW-DF2": -1.26, "RPBE": -0.75, "ωB97M-V": -1.51}], "agreement": {"margin": 0.03, "all methods but RPBE": {"on_each_member's_sign": {"agree": 3, "disagree": 0}, "on_each_pair's_order": {"agree": 1, "disagree": 1, "too_close_to_tell": 1}}, "all methods": {"on_each_member's_sign": {"agree": 3, "disagree": 0}, "on_each_pair's_order": {"agree": 0, "disagree": 2, "too_close_to_tell": 1}}, "HSE06-D3(BJ) against r²SCAN+rVV10": {"on_each_member's_sign": {"agree": 3, "disagree": 0}, "on_each_pair's_order": {"agree": 1, "disagree": 1, "too_close_to_tell": 1}, "mean_difference": -0.01, "mean_absolute_difference_as_percent_of_the_mean_size": 6.4, "mean_absolute_difference_in_changes_between_members_as_percent_of_their_mean_size": 342.9}, "rev-vdW-DF2 against r²SCAN+rVV10": {"on_each_member's_sign": {"agree": 3, "disagree": 0}, "on_each_pair's_order": {"agree": 2, "disagree": 0, "too_close_to_tell": 1}, "mean_difference": 0.267, "mean_absolute_difference_as_percent_of_the_mean_size": 17.7, "mean_absolute_difference_in_changes_between_members_as_percent_of_their_mean_size": 28.6}, "ωB97M-V against r²SCAN+rVV10": {"on_each_member's_sign": {"agree": 3, "disagree": 0}, "on_each_pair's_order": {"agree": 1, "disagree": 0, "too_close_to_tell": 2}, "mean_difference": -0.0267, "mean_absolute_difference_as_percent_of_the_mean_size": 2.2, "mean_absolute_difference_in_changes_between_members_as_percent_of_their_mean_size": 85.7}, "RPBE against r²SCAN+rVV10": {"on_each_member's_sign": {"agree": 3, "disagree": 0}, "on_each_pair's_order": {"agree": 1, "disagree": 0, "too_close_to_tell": 2}, "mean_difference": 0.88, "mean_absolute_difference_as_percent_of_the_mean_size": 58.5, "mean_absolute_difference_in_changes_between_members_as_percent_of_their_mean_size": 271.4}}}]}